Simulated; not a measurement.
{"formula": "SrCo4O8", "space_group": "C2/m", "property": "surface energy and band edges", "of": {"face": "(1 0 0)", "terminations": ["2 O, with SrCo2 at 0.28 Å beneath it as cut", "2 O, with 2 Co at 0.24 Å beneath it as cut"]}, "method": {"name": "r²SCAN+U (U = 2.3 eV on Co) on a slab", "program": "dft", "known_error": "Magnets with a gap are untested, and on ten faces of other crystals ionisation energies were on average 0.8 eV too low in r²SCAN and 0.4 eV off in HSE06, and up to 1.7 and 1.1 too low. No slab in those tests had a U."}, "notes": ["The slab was started in the crystal's magnetic order, and no other was tried at the face.", "The band edges are the crystal's own, and leave out the face's states in the gap, which either side may hold.", "The moments are sizes, for each element's outermost atoms, however deep those lie. Each is within a sphere whose radius is about 0.4 of its atom's shortest bond, so a change in that bond at the face changes the value by that alone.", "The cut breaks 10.7 Co–O (1.87 to 1.91 Å) and 2.7 Sr–O (2.56 Å) bonds per nm², for the two new faces together.", "The slab's two sides differ, so its energy and stress are their means, and any pair of numbers is in the order of the terminations.", "The slab is bare and stoichiometric. A learned potential (PET-OMat) chose its cut and starting positions, from which r²SCAN+U relaxed it, with its middle held. A reconstruction may have been missed.", "The remaining notes are on the crystal's structure and ground state.", "In our tests on oxides, the gap in r²SCAN with a U missed measured ones by 0.5 eV on average, and was about as often too wide as too narrow.", "r²SCAN+U can choose the wrong magnetic order, or give one to a crystal that really has none.", "With a U, an order of the d orbitals can distort a crystal far more than it really does."], "caution": "Some of these results are doubtful; see the notes after them.", "structure": {"cell": {"a": 9.692, "b": 5.626, "c": 6.654, "beta": 117.9}, "sites": [["Sr", "2a", 0, 0, 0], ["Co", "2c", 0, 0, 0.5], ["Co", "2d", 0, 0.5, 0.5], ["Co", "4f", 0.25, 0.25, 0.5], ["O", "4i", 0.2214, 0, 0.662], ["O", "4i", 0.2776, 0, 0.3325], ["O", "8j", 0.0327, 0.25, 0.3344]], "relaxed_in": "r²SCAN+U (U = 2.3 eV on Co)", "starting_structure": "a calculated one, made by putting other elements into a structure from the Materials Project or the Crystallography Open Database and relaxing it with the learned potential PET-OMat", "slab": {"atoms": 65, "thickness_A": 21.4, "surface_cell": {"a": 5.63, "b": 6.65, "gamma": 90.0}}}, "values": {"mean_surface_energy_J_per_m2": 1.16, "ionisation_energy_eV": [5.8, 7.05], "electron_affinity_eV": [4.32, 5.58], "filled_surface_states_above_valence_top_eV": 0.38, "empty_surface_states_below_conduction_bottom_eV": 0.65, "mean_tensile_surface_stress_averaged_over_directions_N_per_m": 1.2, "outer_atoms_move_out_from_slab_middle_A": [{"O": 0.05}, {"O": {"least": 0.08, "greatest": 0.18}}], "moment_within_spheres_of_topmost_atoms_μB": [{"Co": 0.0}, {"Co": 1.29}], "their_moment_within_spheres_in_the_crystal_μB": [{"Co": 0.0}, {"Co": 1.03}]}, "ground_state": {"method": "r²SCAN+U", "program": "dft", "energy_above_hull_meV_per_atom": 29, "magnetic_order": "antiferromagnetic"}, "notes_on_the_results": {"notes": ["A calculation of the band edges in HSE06 failed.", "In the slab's middle, the orbitals that have a U started from the crystal's own filling. Near its faces they went on from a thinner slab's, which had started from that too. The free atoms were slightly shaken. Some or all of the outer Co ions ended in another filling than the crystal's. The outer ions' other fillings weren't searched, and one may lie lower.", "The remaining notes are on the crystal's structure and ground state.", "The crystal's relaxation began in space group R-3m with 13 atoms in the primitive cell, and didn't keep that symmetry."]}, "run_times": {"this_property": ["The learned potential PET-OMat, first guess at the structure, which DFT may not use (13 atoms): 7 s on 4 vCPUs (AMD EPYC).", "The learned potential PET-OMat, screening and relaxations of candidate slabs, 3 runs (at most 96 atoms): from 1.8 min (1 face) to 5.1 min (12 faces) on 16 vCPUs (AMD EPYC), summing to 8.7 min.", "r²SCAN+U relaxation in a fixed cell, 7 runs (spin-polarised): from 41 s (13 atoms, 96 k-points, 5 steps) to 8.2 min (65 atoms, 16 k-points, cell with vacuum, 6 steps) on 16 vCPUs, summing to 23 min.", "r²SCAN+U single point, 10 runs (spin-polarised): from 12 s (13 atoms, 200 k-points) to 6.8 min (65 atoms, 25 k-points, cell with vacuum) on 16 vCPUs, summing to 29 min.", "r²SCAN+U single point with band energies, 2 runs (spin-polarised, cell with vacuum): 6.2 min (65 atoms, 25 k-points, bands at 29 k-points) and 10 min (78 atoms, 12 k-points, bands at 22 k-points) on 16 vCPUs (Intel Xeon).", "r²SCAN+U single point with band energies (13 atoms, 48 k-points, bands at 1 k-point, spin-polarised): 40 s on 4 vCPUs (Intel Xeon).", "HSE06 single point with band energies (13 atoms, 48 k-points, bands at 3 k-points, spin-polarised): 70 s on 16 vCPUs (Intel Xeon).", "HSE06 single point, with its SCF unconverged, 4 runs (spin-polarised, cell with vacuum): from 3.9 min (39 atoms, 9 k-points) to 34 min (52 atoms, 6 k-points) on 16 vCPUs, summing to 72 min.", "r²SCAN+U single point, with its SCF unconverged (65 atoms, 16 k-points, spin-polarised, cell with vacuum): 77 min on 16 vCPUs (Intel Xeon).", "r²SCAN+U single point, unfinished (65 atoms, 16 k-points, spin-polarised, cell with vacuum): 6.3 h on 32 vCPUs (AMD EPYC).", "Together these used 261 vCPU-hours.", "These runs were for 3 cuts of its faces together."]}}